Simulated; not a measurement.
{"formula": "Mn2Ti3W(PO4)6", "space_group": "R3", "property": "Bader charges", "method": {"name": "r²SCAN+U (U = 1.7 eV on Mn, 1.4 eV on Ti and 3 eV on W), with Bader's analysis of the density", "program": "our DFT code", "known_error": "In our tests on over 100 crystals, our DFT code's and VASP's mean charges of an element differed by 0.01 e in the median, and by about 0.3 e at most, in perchlorates, where our DFT code's match a calculation with all the electrons."}, "notes": ["Sites are numbered by element in the order of the structure's list, and are given only where an element's atoms differ by 0.05 e or more.", "A Bader charge is not an oxidation state: in a salt it's usually smaller, and in an alloy it also counts how the atoms share the space.", "Our own script averages the atoms' charges, and gives any maximum of the density on a bond between two like atoms of a non-metal or metalloid to those atoms.", "The values leave out spin–orbit coupling.", "The remaining notes are on the crystal's structure and ground state.", "The gap in r²SCAN+U may be too narrow, but a U on Mo or W can also open a gap in a crystal that is really a metal.", "The magnetic orders were compared without spin–orbit coupling, which is strong on W, and can change which is lowest.", "r²SCAN+U can choose the wrong magnetic order, or give one to a crystal that really has none."], "caution": "The crystal's structure or ground state is in some doubt; see the notes after the results.", "structure": {"cell": {"a": 8.655, "c": 21.036}, "sites": [["Mn", "3a", 0, 0, 0.0006], ["Mn", "3a", 0, 0, 0.4969], ["Ti", "3a", 0, 0, 0.1407], ["Ti", "3a", 0, 0, 0.3503], ["Ti", "3a", 0, 0, 0.645], ["W", "3a", 0, 0, 0.8589], ["P", "9b", 0.0071, 0.2964, 0.2473], ["P", "9b", 0.0397, 0.6707, 0.4149], ["O", "9b", 0.0026, 0.2032, 0.186], ["O", "9b", 0.0224, 0.1959, 0.305], ["O", "9b", 0.0072, 0.8314, 0.4151], ["O", "9b", 0.0245, 0.1959, 0.9257], ["O", "9b", 0.1349, 0.6828, 0.476], ["O", "9b", 0.1519, 0.6763, 0.3568], ["O", "9b", 0.1672, 0.6921, 0.741], ["O", "9b", 0.1708, 0.4872, 0.2443]], "relaxed_in": "r²SCAN+U (U = 1.7 eV on Mn, 1.4 eV on Ti and 3 eV on W)", "starting_structure": "a calculated one from the Materials Project"}, "values": {"mean_charges_e": {"Mn": 1.63, "Ti": 2.38, "W": 2.2, "P": 3.9, "O": -1.5}, "charges_of_unlike_sites_e": {"Ti1": 2.18, "Ti2": 2.48, "Ti3": 2.48, "O1": -1.52, "O2": -1.44, "O3": -1.51, "O4": -1.53, "O5": -1.53, "O6": -1.44, "O7": -1.54, "O8": -1.51}, "mean_basin_volumes_Å3": {"Mn": 11.7, "Ti": 7.3, "W": 13.2, "P": 2.8, "O": 15.5}}, "ground_state": {"method": "r²SCAN+U", "program": "our DFT code", "energy_above_hull_meV_per_atom": 15, "magnetic_order": "ferrimagnetic", "kind_of_order_is_decided_in_this_method": false}, "notes_on_the_results": {"notes": ["The remaining notes are on the crystal's structure and ground state.", "The lowest calculated mixture of competing phases rests on the fitted energy of W, with which that metal's compounds are usually off by 0.1 eV for each of its atoms, and seldom by over 0.3. Alloys and other metal-rich compounds of W are left out in r²SCAN+U, and one of them might lower the mixture.", "The magnetic order is undecided, since the lowest states are too close to rank with confidence."]}, "run_times": {"this_property": ["Our DFT code, r²SCAN+U single point with Bader charges (36 atoms, 128 k-points, spin-polarised): 1.8 min on 16 vCPUs (AMD EPYC)."]}}